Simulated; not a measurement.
{"formula": "HgIn2Te4", "space_group": "I-42m", "property": "relaxed structure and ground state", "method": {"name": "PBE+D3", "program": "dft", "in_general": "The crystal is relaxed with density functional theory in a plane-wave PAW code, using PBE+D3, with spin. That is PBE, a GGA functional, with the D3(BJ) correction for dispersion forces. DFT starts from a learned potential's guess (PET-MAD or PET-OMat) where that lies near the starting structure, and from the starting structure too where the guess goes far. A few collinear magnetic orders are tried wherever a moment survives, and the relaxation keeps the starting symmetry unless such an order lowers it. All this is at 0 K, for perfectly ordered crystals, without zero-point energy, spin–orbit coupling or a Hubbard U.", "caveats": ["Spin–orbit coupling, which is left out, may narrow or close this gap. In our tests on 257 tellurides, pooled over methods from PBE and r²SCAN to hybrids and G₀W₀, it took 0.2 eV off the gap in the median, and up to 0.6.", "Two orderings of Hg and In have been reported. This is the one in I-42m, and the one in I-4 is calculated apart."]}, "values": {"volume_Å3_per_atom": 34.48, "density_g_per_cm3": 6.47, "formation_energy_eV_per_atom": -0.241, "band_gap_eV": 0.44, "least_direct_gap_eV": 0.44, "magnetic_order": "none"}, "structure": {"cell": {"a": 6.2, "c": 12.558}, "sites": [["Hg", "2a", 0, 0, 0], ["In", "4d", 0, 0.5, 0.25], ["Te", "8i", 0.285, 0.285, 0.1104]], "relaxed_in": "PBE+D3", "starting_structure": "a guess, made by ordering Hg and In as in a defect stannite, in the cell of an entry of the Crystallography Open Database", "before_relaxation": {"space_group": "I-42m", "cell": {"a": 6.186, "c": 12.37}, "sites": [["Hg", "2a", 0, 0, 0], ["In", "4d", 0, 0.5, 0.25], ["Te", "8i", 0.273, 0.273, 0.113]]}}, "notes_on_the_results": {"notes": ["Relaxed HgIn₂Te₄: space group I-42m, 7 atoms in the primitive cell, 34.48 Å³ per atom, 6.47 g/cm³", "Neighbours: Hg has 4 Te at 2.86 Å [HgTe₄ tetrahedron, angles 104 to 122°]. In has 4 Te at 2.82 Å [InTe₄ tetrahedron, angles 103 to 113°]. Te has 2 In at 2.82 Å and 1 Hg at 2.86 Å.", "Formation energy: −0.241 eV per atom, from bcc Hg (space group Im-3m; PBE+D3 puts this form 10 meV per atom lower than α-Hg), fcc In (space group Fm-3m, not its usual form) and trigonal Te (space group P3_121).", "Magnetism: no moments survive from a start with parallel spins.", "Band gap (PBE+D3): 0.44 eV, direct, at Γ. Spin–orbit coupling, which is left out, may narrow or close this gap. In our tests on 257 tellurides, pooled over methods from PBE and r²SCAN to hybrids and G₀W₀, it took 0.2 eV off the gap in the median, and up to 0.6."]}, "run_times": {"this_calculation": ["The learned potential PET-MAD, first guess at the structure, which DFT may not use (7 atoms): 16 s on 4 vCPUs (AMD EPYC).", "PBE+D3 single point, 3 runs (7 atoms): from 4 s (147 k-points) to 15 s (36 k-points, spin-polarised) on 4 vCPUs, summing to 32 s.", "PBE+D3 relaxation (7 atoms, 75 k-points, 8 steps): 55 s on 4 vCPUs (Intel Xeon).", "PBE+D3 single point with band energies, 4 runs (7 atoms, 5×5×5 k-mesh): from 7 s (bands at 10 k-points) to 44 s (bands at 61 k-points) on 4 vCPUs, summing to 65 s.", "s-dftd3, D3 dispersion energies at several volumes (7 atoms): 1 s on 4 vCPUs (AMD EPYC).", "Together these used 11 vCPU-minutes."]}}